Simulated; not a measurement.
{"formula": "Sc2MnFe2", "space_group": "Pmmn", "property": "magnetocrystalline anisotropy and orbital moments", "method": {"name": "r²SCAN with spin–orbit coupling, in the projected form, by second variation, summed by tetrahedra, without the spins' canting", "program": "dft", "known_error": "On 20 ferromagnetic metals in our tests, given their measured structures and orders, it had the measured easy direction for 16 and the anisotropy constant within a factor of two for 10, but another order can reverse its sign. r²SCAN has no unique form for spins that can tilt. On 60 random magnets with small cells, in the DFT code but with smearing, older PAW data and coarser k-meshes, the spin–orbit part in its multicollinear form, which we trust less, differed from the projected form's by a median of 21%, and had the other sign for 6."}, "notes": ["These values belong to the calculated collinear order, which may well not be the real one, and another order would have others.", "In the calculated order, spins are parallel out to 2.43 Å, and opposed in all of the Fe–Mn pairs at 2.46 Å and in none of the Fe–Fe pairs at 2.67 Å. The real crystal's pattern can be another.", "The remaining notes are on the crystal's structure and ground state.", "r²SCAN puts the magnetic metals Cr, Fe and Co too low in energy beside many of their compounds, so one that has been made can seem unstable, most of all where that element is among its competing phases.", "A non-collinear magnetic order, of which none was calculated, may be lower.", "r²SCAN can give a metal moments that are too large, or that the real one lacks, and can choose the wrong order."], "caution": "Some of these results are doubtful; see the notes after them.", "structure": {"origin_choice": 2, "cell": {"a": 5.094, "b": 8.028, "c": 4.105}, "sites": [["Sc", "4e", 0.25, 0.5507, 0.2241], ["Mn", "2a", 0.25, 0.25, 0.7775], ["Fe", "4f", 0.5123, 0.25, 0.2732]], "relaxed_in": "r²SCAN", "starting_structure": "a guess, made by putting other elements into a known structure and scaling its cell"}, "values": {"anisotropy_constant_MJ_per_m3": 0.12, "anisotropy_energy_meV_per_magnetic_atom": 0.021, "easy_axis": "b", "hard_axis": "a", "direction_is_clear_of_the_k_point_error": true, "orbital_moments_μB": {"spins along b": {"Sc": -0.002, "Mn": 0.012, "Fe": 0.047}, "spins along c": {"Sc": -0.004, "Mn": 0.003, "Fe": 0.048}}}, "ground_state": {"method": "r²SCAN", "program": "dft", "energy_above_hull_meV_per_atom": 162, "magnetic_order": "antiferromagnetic"}, "notes_on_the_results": {"notes": ["Spin–orbit coupling is added to the collinear state by second variation. In r²SCAN the spin moments within atomic spheres are Sc ±0.27, Mn ±3.32, Fe ±2.34 μB. The magnetic atoms are taken to be those of Mn and Fe.", "The easiest direction is b. Spins along c cost 0.0210 meV per magnetic atom more, and along a, the hardest, 0.0592. The barrier between the first two is K = 0.120 MJ/m³, to within about 0.010 from the k-points and how they are summed.", "In meV per magnetic atom, the energy along c less that along b is made of −0.0061 from spin–orbit coupling in second variation with smearing, +0.0018 from removing the smearing and +0.0253 from the dipolar fields between the atoms (without a sample's shape). Half the change in each element's spin–orbit energy is Sc +0.0015, Mn +0.0193, Fe −0.0268. That splits what two elements cause together equally between them, and would add up to the first part if second order were exact.", "Orbital moments are means over a site's atoms, projected on orthogonalised (Löwdin) atomic orbitals, in second variation, and positive where parallel to the atom's spin.", "The elements' parts nearly cancel, so second variation may be far off a self-consistent result.", "The dipolar part is summed over the spin density of the run without spin–orbit coupling. It leaves out each atom's field on itself, taking an atom to be all the points that lie nearest to it. With touching spheres as the atoms, it would be +0.0287 meV per magnetic atom, in place of +0.0253.", "In its projected form, r²SCAN sees the spin density only along the direction that is being tested, so a tilt of the spins away from that direction has no exchange field. Symmetry lets the spins cant when they lie along some of these directions. The projected form leaves out the energy of that canting, which can exceed the whole anisotropy, and reverse its sign.", "The finest k-mesh has 1,024 points. The directions' energies are summed on it by tetrahedra, which have no smearing but converge more slowly with the k-mesh. The density, the spin and orbital moments and the elements' shares have a Gaussian smearing of 0.1 eV. The PAW data and the cutoff, of 561 eV, are the defaults of the DFT code.", "The anisotropy is for 0 K, and includes the dipolar energy. We haven't tested the orbital moments against measurements. The anisotropy belongs to the distorted crystal, and can be quite different in space group Immm, with which the relaxation began.", "The remaining notes are on the crystal's structure and ground state.", "The crystal's relaxation began in space group Immm with 5 atoms in the primitive cell, and didn't keep that symmetry.", "Against the structure on which the magnetic orders were first compared, the lowest one's relaxation strains the crystal by up to 3.4% and shifts atoms by up to 0.12 Å."]}, "run_times": {"this_property": ["r²SCAN single point (20 atoms, 128 k-points, spin-polarised): 43 s on 8 vCPUs (Intel Xeon).", "NumPy and SciPy, dipolar sum over the spin density: 8 s on 8 vCPUs (Intel Xeon).", "r²SCAN single point with force-theorem magnetic anisotropy, continued from the converged state (20 atoms, 128 k-points, 1,024-point k-mesh for the non-self-consistent bands, spin-polarised): 11 min on 8 vCPUs (Intel Xeon).", "Together these used 93 vCPU-minutes."]}}